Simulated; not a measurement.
{"property": "formation energy and charge levels of a defect in a 2D semiconductor or insulator", "host": "monolayer PtS₂ (1T)", "formula": "PtS2", "defect": "an interstitial of C inside the layer", "symbol": "C_i", "series": ["Interstitials in monolayer PtS₂, with what is put in changing", "Monolayers with C as an interstitial, with the host changing"], "method": "Plane-wave PAW DFT in our DFT code, on a free-standing monolayer that repeats only in its plane, with no symmetry and no vibrations. r²SCAN+rVV10 made 95 rough relaxations in a cell of 36 sites at one k-point, from different sites, remade bonds, random moves and net spins, and from the lowest neutral shapes among 120 relaxations in a learned potential. The search had no starts from the learned potential PET-MAD. In 3,051 other cases its starts gave a neutral form over 0.1 eV (4% of a typical gap) below the other first starts' in 1.0%, and such a form of another defect in 2.4%. That test covered only neutral states. r²SCAN+rVV10 relaxed the lowest few at each charge in the main cell of 75 sites at Γ, and HSE06, which has no dispersion here, relaxed the lowest few of those, and each charge's shape at the next. r²SCAN+rVV10 also tried HSE06's lowest. rev-vdW-DF2 relaxed only r²SCAN+rVV10's lowest, or failing that HSE06's. Each of these three functionals has its own lattice, which is held. Forces were brought under 0.025 eV/Å. The charges from −2 to +2 were tried. The screened hybrid is a single point on HSE06's structure. It is r²SCAN with a share of exact exchange that follows the sheet's calculated screening, from 7% at short range to 100% at long range. Spin–orbit coupling is only in the values that name it, which are single points with any moment along the normal. Each listed charge's lowest state in the main cell was tested by our DFT code's search for lower electronic states. A charged cell is corrected to a lone defect by our own form of the dielectric-slab correction (after Komsa and others, Phys. Rev. X 4, 031044), with r²SCAN+rVV10's static polarisabilities and the far atoms' potentials.", "lab_check_and_known_error": "This kind missed its lab check for levels, sites and ionisation energies, and passed it for the type of doping. The levels were measured by tunnelling in Mo and W dichalcogenides on substrates, while these sheets are free, and are themselves uncertain by 0.1 to 0.35 eV. With spin–orbit shifts added, HSE06's one-electron levels missed 21 measured depths by 0.30 eV on average (14% of the gap, against a mark of 10%), mostly by being shallower, and ordered 87% of clearly different pairs rightly. Its charge transition levels missed 12 by 0.29 eV (15%), the screened hybrid's by 0.27 (14%), and both ordered only 55% rightly. HSE06 had the measured type of doping in 24 of 26 cases, and the site, shape or spin in 10 of 14, some of them measured on thicker crystals, and two hosts' ionisation energies missed by 3% on average. Before doubtful measurements were set aside those were 25 of 29, 10 of 15 and, for three hosts, 6%. No formation energy was checked against a measurement. In r²SCAN+rVV10, and mostly in Mo and W dichalcogenides, a cell about twice as large moved formation energies and levels by 0.02 eV on average (under 1% of the mean energy or gap), though a shallow carrier's can move by 0.2. In that functional VASP repeated 49 formation energies to 0.02 eV on average (0.7% of their mean size), and 99 levels to under 0.01 eV (0.3% of the gap). In 59 cases from across this kind, a search with three times the starts found an HSE06 state that was over 0.1 eV lower (4% of a typical gap) at 10 of 195 charges, by up to 0.85 eV, though at none in a Mo or W dichalcogenide.", "definitions": "A defect counts as named while its guests stay near their sites and no other atom leaves its own by most of a bond. Other defects of the same atoms, such as swaps, weren't searched in full. Charge transition levels are thermodynamic, between the lowest shapes and spins found at each charge, and include the weakly screened energy of charging a sheet in vacuum. Of the band gaps, only the screened hybrid's and G₀W₀'s have that energy too, so a level just beyond another method's edge (a negative depth) can be inside a free sheet's gap. The screened hybrid's depths can be a few tenths of an eV too large, as its gap is mostly wider than G₀W₀'s and lacks spin–orbit coupling. A substrate or a dielectric would narrow the gap, and make donors and acceptors shallower. A carrier spreads over the cell if its mean weight on the outer half of the atoms is over 60% of that on all. A charge that is only such a carrier isn't counted, and a method that doesn't hold a charge has no value for its levels. A defect that is positive at mid-gap acts as a donor, and one that is negative as an acceptor, while a neutral one may still be a deep trap. There two charges are given where a level lies within 0.1 eV, and a neutral defect's spread carrier counts as given up. The screening length is 2π times the in-plane polarisability. One-electron levels are Kohn–Sham eigenvalues above that method's valence band, aligned by the far atoms with no charge correction. They're among the ten bands on either side of the last filled one, less those that spread over the cell. Without spin or spin–orbit coupling each holds two electrons. HSE06's solid reservoirs have r²SCAN+rVV10's cells, which are scaled to its own minimum unless they hold layers, chains or molecules. In a limit that is rich in one of the host's elements, the monolayer sets the other's, and no further compound is considered. A method in which the monolayer is unstable against its elements has no such limits. Heights count from the bent sheet, and nearest atoms are in Å from the defect's middle, with z along the normal. Moments are Hirshfeld's. A small v is a vacancy.", "notes": ["HSE06 suits metals poorly, so its formation energies that rest on metallic Pt are less sure, though the levels don't rest on that. In HSE06, r²SCAN+rVV10 and rev-vdW-DF2 that metal has a cohesion of about 4.9, 6.1 and 5.9 eV an atom.", "In HSE06 and r²SCAN+rVV10 neutral C_i is metastable, since the same atoms are lower as another defect, which is described at the end. No barrier between them was calculated, and no other neutral value is of that form.", "In HSE06 the level to the charge -2 lies well inside the conduction band, and isn't listed."], "host_values": {"lattice_constants_Å": {"HSE06": [3.525], "r²SCAN+rVV10": [3.524], "rev-vdW-DF2": [3.551]}, "bonds_in_HSE06_Å": {"Pt–S": [2.38]}, "band_gap_eV": {"HSE06": 2.69, "screened hybrid": 3.16, "r²SCAN+rVV10": 2.06, "rev-vdW-DF2": 1.76, "r²SCAN+rVV10 with spin–orbit coupling": 2.02, "G₀W₀ from r²SCAN, on HSE06's structure": 3.03}, "valence_band_from_the_vacuum_eV": {"HSE06": -7.02, "screened hybrid": -7.26, "r²SCAN+rVV10": -6.68, "rev-vdW-DF2": -6.56, "r²SCAN+rVV10 with spin–orbit coupling": -6.6}, "static_screening_length_in_r²SCAN+rVV10_Å": 37.1, "carriers_trapped_by_the_perfect_sheet": {"about": "In the same cells and methods, the sheet with no defect was searched for a pair of holes or of electrons that traps itself, from joined atoms and broken bonds, and in HSE06 for a single carrier, from a few distortions. A positive depth means that they are lower trapped than in the band, and a negative one that the state is metastable. No barrier to trapping was calculated, and none of this was checked against a measurement.", "states": [{"carriers": "an electron", "structure_in_HSE06": "No bond is made or broken. The largest moment is 0.37 μB, on Pt.", "transition": "(0/-1)", "below_the_conduction_band_eV": {"HSE06": -0.29, "screened hybrid": 0.0}}, {"carriers": "a hole", "structure_in_HSE06": "No bond is made or broken. The largest moment is 0.27 μB, on S.", "transition": "(+1/0)", "above_the_valence_band_eV": {"HSE06": -0.38}}]}, "formation_energy_eV_per_formula_unit": {"HSE06": -1.43, "r²SCAN+rVV10": -1.1, "rev-vdW-DF2": -0.99}}, "formation_energy_when_neutral_eV": {"caution": "Some of these results are doubtful; see the notes after them.", "from graphite": {"HSE06": 3.75, "r²SCAN+rVV10": 3.62, "rev-vdW-DF2": 3.45}, "notes_on_the_results": {"caution": ["At the charge 0 the same atoms were 0.8 eV lower as another defect, in HSE06, which isn't counted."]}}, "energy_released_as_the_free_neutral_atom_joins_the_sheet_eV": {"HSE06": 3.94, "r²SCAN+rVV10": 4.09, "rev-vdW-DF2": 4.36}, "charge_with_the_Fermi_level_at_mid_gap": {"HSE06": "0", "screened hybrid": "0", "r²SCAN+rVV10": "0", "rev-vdW-DF2": "0"}, "charges_stable_within_the_gap": {"HSE06": [1, 0, -1], "screened hybrid": [1, 0, -1]}, "charge_transition_levels": [{"transition": "(+2/+1)", "from_the_vacuum_eV": {"HSE06": -7.35, "screened hybrid": -7.32, "r²SCAN+rVV10": -7.24, "rev-vdW-DF2": -7.17, "r²SCAN+rVV10 with spin–orbit coupling": -7.26}, "above_the_valence_band_eV": {"HSE06": -0.33, "screened hybrid": -0.06, "r²SCAN+rVV10": -0.56, "rev-vdW-DF2": -0.6, "r²SCAN+rVV10 with spin–orbit coupling": -0.66}, "below_the_conduction_band_eV": {"HSE06": 3.02, "screened hybrid": 3.22, "r²SCAN+rVV10": 2.62, "rev-vdW-DF2": 2.37, "r²SCAN+rVV10 with spin–orbit coupling": 2.68}, "notes_on_the_results": {"caution": ["In HSE06 the perfect sheet's own level for trapped holes is deeper than this one or within 0.2 eV of it, so in this step the defect holds them little better, if at all."]}}, {"transition": "(+1/0)", "caution": "Some of these results are doubtful; see the notes after them.", "from_the_vacuum_eV": {"HSE06": -6.07, "screened hybrid": -6.06, "r²SCAN+rVV10": -6.05, "rev-vdW-DF2": -6.11, "r²SCAN+rVV10 with spin–orbit coupling": -6.08}, "above_the_valence_band_eV": {"HSE06": 0.95, "screened hybrid": 1.2, "r²SCAN+rVV10": 0.63, "rev-vdW-DF2": 0.45, "r²SCAN+rVV10 with spin–orbit coupling": 0.52}, "below_the_conduction_band_eV": {"HSE06": 1.74, "screened hybrid": 1.96, "r²SCAN+rVV10": 1.43, "rev-vdW-DF2": 1.31, "r²SCAN+rVV10 with spin–orbit coupling": 1.5}, "notes_on_the_results": {"caution": ["At the charge 0 the same atoms were 0.8 eV lower as another defect, in HSE06, which isn't counted."]}}, {"transition": "(0/-1)", "caution": "Some of these results are doubtful; see the notes after them.", "from_the_vacuum_eV": {"HSE06": -4.92, "screened hybrid": -4.92, "r²SCAN+rVV10": -4.83, "rev-vdW-DF2": -4.86, "r²SCAN+rVV10 with spin–orbit coupling": -4.8}, "above_the_valence_band_eV": {"HSE06": 2.1, "screened hybrid": 2.35, "r²SCAN+rVV10": 1.85, "rev-vdW-DF2": 1.71, "r²SCAN+rVV10 with spin–orbit coupling": 1.79}, "below_the_conduction_band_eV": {"HSE06": 0.59, "screened hybrid": 0.81, "r²SCAN+rVV10": 0.21, "rev-vdW-DF2": 0.05, "r²SCAN+rVV10 with spin–orbit coupling": 0.22}, "notes_on_the_results": {"caution": ["At the charge 0 the same atoms were 0.8 eV lower as another defect, in HSE06, which isn't counted. At the charge -1 the same atoms were 0.7 eV lower as another defect, in r²SCAN+rVV10's rough search, which isn't counted."]}}], "agreement_of_the_methods": "HSE06, r²SCAN+rVV10 and rev-vdW-DF2 agree on the sign of the formation energy from the elements, and span 0.30 eV, or 8% of the largest. HSE06, screened hybrid, r²SCAN+rVV10 and rev-vdW-DF2 agree on its charge at mid-gap. From the vacuum, the 4 functionals' (+2/+1) levels span 0.18 eV, or 7% of HSE06's gap. From the vacuum, the 4 functionals' (+1/0) levels span 0.06 eV, or 2% of HSE06's gap. From the vacuum, the 4 functionals' (0/-1) levels span 0.09 eV, or 3% of HSE06's gap.", "states": [{"charge": 2, "method": "HSE06", "net_spin_μB": 0, "structure": "One Pt lies 1.34 Å along the normal and 0.25 Å sideways from a site of Pt, with 1 C at 2.01 Å and 3 S at 2.29 (×2) and 2.32 Å. From it, that site's other neighbours are 3 S at 3.00 and 3.22 (×2) Å. One C lies 0.67 Å along the normal from a site of Pt, with 3 S at 1.83 and 1.87 (×2) Å and 1 Pt at 2.01 Å. Around a taken site of Pt, S–S has closed from 3.53 to 3.05 Å (×3). The sheet bends by 0.2 Å across the cell.", "Bader_charges_e": ["Pt +0.46", "C -0.24"], "one_electron_levels_in_the_gap_eV": {"HSE06": ["1.22: empty, 55% on S, 45% on Pt", "2.01: empty, 46% on Pt, 40% on S, 14% on C", "2.44 (×2): empty, 60% on S, 39% on Pt", "2.57: empty, 58% on S, 40% on Pt"], "r²SCAN+rVV10 with spin–orbit coupling": ["0.59 (×2): empty", "1.34 (×2): empty", "1.72 (×2): empty", "1.75 (×2): empty", "1.85 (×2): empty"]}, "charge_correction_eV": 3.22, "nearest_atoms": ["Pt 0.00 0.11 -1.47", "C 0.00 -0.11 0.53", "S 0.00 1.63 1.11", "S 1.52 -1.00 1.13", "S -1.52 -1.00 1.13", "S 2.15 0.87 -1.60", "S -2.15 0.87 -1.60", "S 0.00 -2.21 -1.59", "Pt 1.71 -3.09 -0.14", "Pt -1.71 -3.09 -0.14", "Pt -1.78 2.80 -0.15", "Pt 1.78 2.80 -0.15", "Pt 3.53 -0.13 -0.02", "Pt -3.53 -0.13 -0.02"], "next_states_found": [{"higher_by_eV": {"HSE06": 0.22}, "net_spin_μB": 2, "structure": "One Pt lies 1.40 Å along the normal from a site of Pt, with 1 C at 2.01 Å and 3 S at 2.32 Å. From it, that site's other neighbours are 3 S at 3.16 Å. One C lies 0.61 Å along the normal from a site of Pt, with 3 S at 1.86 Å and 1 Pt at 2.01 Å. Around a taken site of Pt, S–S has closed from 3.53 to 3.03 Å (×3). The sheet bends by 0.2 Å across the cell."}, {"higher_by_eV": {"HSE06": 0.29}, "net_spin_μB": 0, "structure": "One Pt lies 1.40 Å along the normal from a site of Pt, with 1 C at 2.01 Å and 3 S at 2.31 (×2) and 2.34 Å. From it, that site's other neighbours are 3 S at 3.17 Å. One C lies 0.61 Å along the normal from a site of Pt, with 3 S at 1.86 Å and 1 Pt at 2.01 Å. Around a taken site of Pt, S–S has closed from 3.53 to 3.03 Å (×3). The sheet bends by 0.2 Å across the cell. Its moments are opposed (a broken-symmetry state), so this isn't a true gap between multiplets."}]}, {"charge": 1, "method": "HSE06", "net_spin_μB": 1, "structure": "One Pt lies 1.43 Å along the normal and 0.19 Å sideways from a site of Pt, with 1 C at 1.98 Å and 3 S at 2.32 (×2) and 2.39 Å. From it, that site's other neighbours are 3 S at 3.08 and 3.21 (×2) Å. One C lies 0.55 Å along the normal and 0.05 Å sideways from a site of Pt, with 3 S at 1.85 and 1.88 (×2) Å and 1 Pt at 1.98 Å. Around a taken site of Pt, S–S has closed from 3.53 to 3.03 Å and S–S has closed from 3.53 to 3.04 Å (×2). The sheet bends by 0.2 Å across the cell.", "largest_moments_μB": ["Pt 0.41", "S 0.25", "S 0.06", "S 0.06"], "Bader_charges_e": ["Pt +0.39", "C -0.21"], "one_electron_levels_in_the_gap_eV": {"HSE06": ["0.22: up, filled, 67% on S, 32% on Pt", "0.48: up, filled, 61% on S, 39% on Pt", "2.31: up, empty, 47% on Pt, 44% on S, 10% on C", "2.56 (×2): up, empty, 60% on S, 39% on Pt", "2.65: up, empty, 57% on S, 42% on Pt", "0.27: down, filled, 66% on S, 33% on Pt", "1.75: down, empty, 52% on S, 47% on Pt", "2.37: down, empty, 46% on Pt, 46% on S, 8% on C", "2.56 (×2): down, empty, 60% on S, 39% on Pt", "2.68: down, empty, 57% on S, 42% on Pt"], "r²SCAN+rVV10 with spin–orbit coupling": ["0.20 (×2): filled", "0.43: filled", "1.04: empty", "1.60: empty", "1.66: empty", "1.85 (×3): empty", "1.87: empty", "1.95 (×2): empty"]}, "charge_correction_eV": 0.82, "nearest_atoms": ["Pt 0.00 0.07 -1.58", "C 0.00 -0.07 0.39", "S 0.00 1.66 1.06", "S -1.51 -0.97 1.05", "S 1.51 -0.97 1.05", "S 2.13 0.99 -1.62", "S -2.13 0.99 -1.62", "S 0.00 -2.32 -1.61", "Pt 1.71 -3.09 -0.14", "Pt -1.71 -3.09 -0.14", "Pt -1.77 2.86 -0.14", "Pt 1.77 2.86 -0.14", "Pt 3.51 -0.10 -0.07", "Pt -3.51 -0.10 -0.07"]}, {"charge": 0, "method": "HSE06", "net_spin_μB": 0, "structure": "One Pt lies 1.48 Å along the normal from a site of Pt, with 1 C at 1.95 Å and 3 S at 2.35 Å. From it, that site's other neighbours are 3 S at 3.19 Å. One C lies 0.47 Å along the normal from a site of Pt, with 3 S at 1.89 Å and 1 Pt at 1.95 Å. Around a taken site of Pt, S–S has closed from 3.53 to 3.03 Å (×3). The sheet bends by 0.2 Å across the cell.", "Bader_charges_e": ["Pt +0.29", "C -0.18"], "one_electron_levels_in_the_gap_eV": {"HSE06": ["0.94 (×2): filled, 56% on S, 43% on Pt", "2.57: empty, 53% on S, 44% on Pt"], "r²SCAN+rVV10 with spin–orbit coupling": ["0.79 (×4): filled", "1.85 (×2): empty"]}, "nearest_atoms": ["Pt 0.00 0.00 -1.65", "C 0.00 0.00 0.31", "S 0.00 1.75 1.02", "S 1.51 -0.87 1.02", "S -1.51 -0.87 1.02", "S 2.03 1.17 -1.61", "S 0.00 -2.35 -1.61", "S -2.03 1.17 -1.61", "Pt -1.76 2.99 -0.11", "Pt 1.71 -3.02 -0.11", "Pt 1.76 2.99 -0.11", "Pt 3.47 0.03 -0.11", "Pt -1.71 -3.02 -0.11", "Pt -3.47 0.02 -0.11"], "next_states_found": [{"higher_by_eV": {"HSE06": 0.31}, "net_spin_μB": 0, "structure": "One S lies 0.38 Å outwards and 1.06 Å sideways from a site of S, with 1 C at 1.80 Å and 2 Pt at 2.37 and 2.48 Å. From it, that site's other neighbours are 1 Pt at 3.56 Å. One C lies 1.02 Å from the sheet's middle plane, bridging two atoms, with 2 S at 1.73 and 1.80 Å and 2 Pt at 2.10 and 2.13 Å. Of the host's atoms, these have drawn apart: Pt–S from 2.38 to 3.21 Å and Pt–S from 2.38 to 3.24 Å. The sheet bends by 0.2 Å across the cell."}]}, {"charge": -1, "method": "HSE06", "net_spin_μB": 1, "structure": "One S lies 0.33 Å outwards and 1.07 Å sideways from a site of S, with 1 C at 1.82 Å and 2 Pt at 2.35 and 2.46 Å. From it, that site's other neighbours are 1 Pt at 3.54 Å. One C lies 1.00 Å from the sheet's middle plane, bridging two atoms, with 2 S at 1.74 and 1.82 Å and 2 Pt at 2.10 Å. Of the host's atoms, these have drawn apart: Pt–S from 2.38 to 3.20 Å and Pt–S from 2.38 to 3.23 Å. The sheet bends by 0.2 Å across the cell.", "largest_moments_μB": ["Pt 0.42", "S 0.37"], "Bader_charges_e": ["S -0.06", "C -0.40"], "one_electron_levels_in_the_gap_eV": {"HSE06": ["0.05 (×2): up, filled, 74% on S, 26% on Pt", "0.16: up, filled, 75% on S, 25% on Pt", "0.30: up, filled, 69% on S, 24% on Pt, 7% on C", "0.64: up, filled, 68% on S, 26% on Pt, 6% on C", "0.94: up, filled, 61% on S, 37% on Pt", "0.06 (×2): down, filled, 72% on S, 27% on Pt", "0.19: down, filled, 73% on S, 26% on Pt", "0.32: down, filled, 70% on S, 23% on Pt, 7% on C", "0.70: down, filled, 69% on S, 23% on Pt, 8% on C", "2.49: down, empty, 54% on S, 45% on Pt"], "r²SCAN+rVV10 with spin–orbit coupling": ["0.04 (×2): filled", "0.11 (×2): filled", "0.17 (×2): filled", "0.30 (×2): filled", "0.60 (×2): filled", "0.94: filled", "1.78: empty"]}, "charge_correction_eV": 0.8, "nearest_atoms": ["S 0.25 0.13 -1.59", "C -1.49 0.13 -1.09", "S -2.70 -0.63 -2.08", "Pt -0.50 -1.22 0.17", "Pt -2.16 1.80 -0.01", "Pt 1.16 1.84 -0.07", "Pt 3.02 -1.32 0.07", "S -0.48 0.86 1.33", "S -0.54 2.98 -1.20", "S 2.92 0.76 1.13", "Pt -4.10 -1.33 -0.28", "S -3.98 0.66 0.99", "S 1.33 -2.34 1.34", "S -2.40 -2.24 1.13", "S -0.49 -3.22 -1.12", "S 4.73 -0.30 -1.21", "S 2.98 2.82 -1.28", "S 3.02 -3.32 -1.14", "S -3.96 2.79 -1.28"], "next_states_found": [{"higher_by_eV": {"HSE06": 0.71}, "net_spin_μB": 1, "structure": "One Pt lies 1.46 Å along the normal from a site of Pt, with 1 C at 2.00 Å and 3 S at 2.34 Å. From it, that site's other neighbours are 3 S at 3.18 Å. One C lies 0.53 Å along the normal from a site of Pt, with 3 S at 1.86 Å and 1 Pt at 2.00 Å. Around a taken site of Pt, S–S has closed from 3.53 to 3.01 Å (×2) and S–S has closed from 3.53 to 3.02 Å."}]}], "lowest_neutral_shapes_of_the_search": [{"method": "r²SCAN+rVV10, roughly, in the small cell", "above_the_lowest_eV": 0.0, "net_spin_μB": 0, "structure": "One Pt lies 1.46 Å along the normal from a site of Pt, with 1 C at 1.97 Å and 3 S at 2.33 Å. From it, that site's other neighbours are 3 S at 3.20 Å. One C lies 0.52 Å along the normal from a site of Pt, with 3 S at 1.89 (×2) and 1.91 Å and 1 Pt at 1.97 Å. Around a taken site of Pt, S–S has closed from 3.52 to 3.04 Å and S–S has closed from 3.52 to 3.06 Å (×2)."}, {"method": "r²SCAN+rVV10, roughly, in the small cell", "above_the_lowest_eV": 0.33, "net_spin_μB": 0, "structure": "One S lies 0.34 Å outwards and 1.00 Å sideways from a site of S, with 1 C at 1.82 Å and 2 Pt at 2.38 and 2.47 Å. From it, that site's other neighbours are 1 Pt at 3.50 Å. One C lies 1.02 Å from the sheet's middle plane, bridging two atoms, with 2 S at 1.73 and 1.82 Å and 2 Pt at 2.12 Å. Of the host's atoms, these have drawn apart: Pt–S from 2.39 to 3.24 Å and Pt–S from 2.39 to 3.25 Å. The sheet bends by 0.2 Å across the cell."}, {"method": "r²SCAN+rVV10, roughly, in the small cell", "above_the_lowest_eV": 0.62, "net_spin_μB": 0, "structure": "One Pt lies 1.50 Å along the normal and 0.71 Å sideways from a site of Pt, with 1 C at 1.94 Å and 3 S at 2.23 (×2) and 2.88 Å. From it, that site's other neighbours are 3 S at 3.20 and 3.34 (×2) Å. One C lies 0.12 Å along the normal and 0.65 Å sideways from a site of Pt, with 3 S at 1.84 and 1.89 (×2) Å and 1 Pt at 1.94 Å. Around a taken site of Pt, S–S has closed from 3.52 to 2.95 Å."}, {"method": "r²SCAN+rVV10, roughly, in the small cell", "above_the_lowest_eV": 1.17, "net_spin_μB": 2, "structure": "One Pt lies 1.20 Å along the normal and 0.86 Å sideways from a site of Pt, with 1 C at 2.01 Å, 3 S at 2.25 (×2) and 2.58 Å and 2 Pt at 3.15 Å. From it, that site's other neighbours are 3 S at 3.02 and 3.29 (×2) Å. One C lies 0.74 Å sideways from a site of Pt, with 3 S at 1.82 and 1.87 (×2) Å and 1 Pt at 2.01 Å. Around a taken site of Pt, S–S has closed from 3.52 to 2.98 Å."}], "the_same_neutral_atoms_as_another_defect": {"lower_by_eV": {"HSE06": 0.79, "r²SCAN+rVV10": 0.8}, "method": "HSE06", "net_spin_μB": 0, "structure": "One S lies 0.94 Å outwards and 0.63 Å sideways from a site of S, with 1 C at 1.64 Å and 1 Pt at 2.50 Å. From it, that site's other neighbours are 2 Pt at 3.27 Å. One C lies 0.35 Å inwards and 0.35 Å sideways from a site of S, with 1 S at 1.64 Å and 2 Pt at 2.05 Å."}, "run_times": ["r²SCAN+rVV10 single point in our DFT code (36 atoms): 13 s on 4 vCPUs (AMD EPYC).", "r²SCAN+rVV10 rough relaxations of the search, up to eight in turn, in our DFT code, 17 runs (37 atoms): 33 to 765 s each on 4 vCPUs (AMD EPYC, AMD EPYC 9755, Intel Xeon).", "relaxations with a learned potential, and not DFT (37 atoms): 11 s on one shared H100.", "r²SCAN+rVV10 single point in our DFT code, 7 runs (75 to 76 atoms): 23 to 113 s each on 16 vCPUs (AMD EPYC, AMD EPYC 9755, Intel Xeon 6975P-C).", "r²SCAN+rVV10 relaxation in our DFT code, 11 runs (76 atoms): 76 to 280 s each on 16 vCPUs (AMD EPYC 9755, Intel Xeon 6975P-C).", "HSE06 single point in our DFT code (75 atoms): 12 s on one H200.", "HSE06 relaxation in our DFT code, 17 runs (76 atoms): 10 to 25 s each on one H100.", "r²SCAN+rVV10 search for a lower electronic state in our DFT code, 6 runs (76 atoms): 158 to 495 s each on 16 vCPUs (AMD EPYC 9755, Intel Xeon 6975P-C).", "HSE06 search for a lower electronic state in our DFT code, 6 runs (76 atoms): 19 to 38 s each on one H100.", "screened hybrid single point in our DFT code (75 atoms): 20 s on one H200.", "screened hybrid single point with a search for a lower electronic state in our DFT code, 5 runs (76 atoms): 34 to 70 s each on one H100.", "rev-vdW-DF2 single point in our DFT code (75 atoms): 12 s on 16 vCPUs (AMD EPYC).", "rev-vdW-DF2 relaxation with a search for a lower electronic state in our DFT code, 5 runs (76 atoms): 75 to 172 s each on 16 vCPUs (AMD EPYC 9755).", "r²SCAN+rVV10 spin–orbit single point in our DFT code (75 atoms): 12 s on one H200.", "r²SCAN+rVV10 spin–orbit single point with a search for a lower electronic state in our DFT code, 5 runs (76 atoms): 14 to 28 s each on one H100."]}